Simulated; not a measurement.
{"formula": "NaLuP2S6", "space_group": "P-1", "property": "lattice thermal conductivity", "of": {"temperature_K": 300}, "method": {"name": "the phonons' Boltzmann equation with three-phonon, four-phonon and isotope scattering, and wave-like tunnelling between branches, on forces from r²SCAN", "program": "The DFT code, phono3py 4.13 and FourPhonon 1.3, with our own scripts for the force constants", "known_error": "In our test of r²SCAN near 300 K on 7 crystals with such strongly damped phonons, it was typically a factor of 1.4 from the measured value, and mostly too low."}, "notes": ["The conductivity is a mean over directions, for the perfect lattice as it is at 0 K, whether or not that survives to this temperature.", "The force constants were fitted to the forces in 142 randomly displaced supercells, with Born charges found by perturbation theory with r²SCAN.", "The strongest bonds set the cubic forces' share, which says little of a loosely held atom.", "The carriers' medians are weighted by the heat that each mode carries, and that of the free path needn't be the product of the other two. These medians follow whichever modes still carry the heat, so more scattering can raise them.", "Branches are counted from the lowest at each wavevector.", "The phonons' mesh has 315 wavevectors, and a listed mode's share of the heat is that of all its equivalent wavevectors together. The modes nearest Γ also stand for the longer waves that the mesh misses, so their shares, and those of the lowest frequencies, depend on the mesh. The four-phonon rates are sampled at random, so the lifetime and share of a mode that is scattered mostly that way can be far off.", "Tunnelling between branches is in the conductivity, and is left out of the shares of the heat and of the medians.", "An element's sites are numbered in the order in which the structure lists them.", "Wavevectors q are in the reciprocal axes of the conventional cell.", "The remaining notes are on the crystal's structure and ground state.", "The gap in r²SCAN is typically 20 to 30% too narrow, by our tests."], "caution": "Some of these results are doubtful; see the notes after them.", "structure": {"cell": {"a": 6.841, "b": 7.044, "c": 9.27, "alpha": 86.76, "beta": 87.65, "gamma": 88.15}, "sites": [["Na", "2i", 0.0305, 0.1067, 0.2282], ["Lu", "2i", 0.4643, 0.6164, 0.2386], ["P", "2i", 0.1536, 0.5358, 0.5217], ["P", "2i", 0.4335, 0.8924, 0.9354], ["S", "2i", 0.1635, 0.526, 0.7405], ["S", "2i", 0.1996, 0.7968, 0.0564], ["S", "2i", 0.2049, 0.7918, 0.4233], ["S", "2i", 0.33, 0.3339, 0.4325], ["S", "2i", 0.355, 0.3197, 0.0582], ["S", "2i", 0.3758, 0.0248, 0.7438]], "relaxed_in": "r²SCAN", "starting_structure": "a measured one from the Crystallography Open Database"}, "values": {"conductivity_W_per_m_K": 0.67, "conductivity_by_axis_W_per_m_K": {"a": 0.68, "b": 0.72, "c": 0.61}, "principal_conductivities_W_per_m_K": [0.53, 0.69, 0.8], "isotopically_pure_conductivity_W_per_m_K": 0.68, "conductivity_in_100_nm_grains_W_per_m_K": 0.58, "conductivity_by_axis_within_one_100_nm_grain_W_per_m_K": {"a": 0.59, "b": 0.6, "c": 0.54}, "frequency_below_which_heat_is_carried_in_100_nm_grains_cm-1": {"50%": 33, "90%": 143}, "percent_of_heat_by_the_lowest_three_branches_in_100_nm_grains": 71, "lattice_thermal_diffusivity_mm2_per_s": 0.42, "isochoric_heat_capacity_MJ_per_m3_K": 1.6, "heat_carriers": {"median_free_path_nm": 13, "median_speed_km_per_s": 2.1, "median_lifetime_ps": 5.9, "percent_of_heat_capacity_that_carries_half_the_heat": 0.42}, "frequency_below_which_heat_is_carried_cm-1": {"50%": 29, "90%": 121}, "percent_of_heat_by_frequency_cm-1": {"0 to 25": 38, "25 to 50": 38, "50 to 75": 9, "75 to 100": 3, "100 to 125": 2, "125 to 150": 2, "150 to 175": 1, "175 to 200": 1, "200 to 225": 1, "225 to 250": 1, "over 250": 5}, "percent_of_heat_by_branch": {"1": 20, "2": 32, "3": 24, "4": 3, "5": 3, "6": 2, "7 to 60": 16}, "modes_that_carry_the_most_heat": [{"branch": 3, "at": "q = (0, 1/7, 0)", "equivalent_wavevectors": 2, "frequency_cm-1": 27, "speed_km_per_s": 3.9, "lifetime_ps": 14, "percent_of_heat": 5.0}, {"branch": 3, "at": "q = (1/9, 0, 0)", "equivalent_wavevectors": 2, "frequency_cm-1": 21, "speed_km_per_s": 3.6, "lifetime_ps": 18, "percent_of_heat": 3.9}, {"branch": 2, "at": "q = (0, 1/7, 0)", "equivalent_wavevectors": 2, "frequency_cm-1": 18, "speed_km_per_s": 2.5, "lifetime_ps": 23, "percent_of_heat": 3.5}, {"branch": 2, "at": "q = (0, 0, 1/5)", "equivalent_wavevectors": 2, "frequency_cm-1": 18, "speed_km_per_s": 2.5, "lifetime_ps": 18, "percent_of_heat": 3.0}, {"branch": 3, "at": "q = (0, 0, 1/5)", "equivalent_wavevectors": 2, "frequency_cm-1": 22, "speed_km_per_s": 3.4, "lifetime_ps": 7.9, "percent_of_heat": 2.4}, {"branch": 1, "at": "q = (1/9, 0, 0)", "equivalent_wavevectors": 2, "frequency_cm-1": 10, "speed_km_per_s": 2.0, "lifetime_ps": 36, "percent_of_heat": 2.4}, {"branch": 2, "at": "q = (1/9, 0, 0)", "equivalent_wavevectors": 2, "frequency_cm-1": 12, "speed_km_per_s": 2.4, "lifetime_ps": 23, "percent_of_heat": 2.3}, {"branch": 1, "at": "q = (0, 1/7, 0)", "equivalent_wavevectors": 2, "frequency_cm-1": 14, "speed_km_per_s": 2.0, "lifetime_ps": 23, "percent_of_heat": 2.2}], "heat_capacity_weighted_anharmonic_linewidth_percent_of_frequency": 5.0, "cubic_forces_at_classical_thermal_displacements_percent_of_harmonic": 16, "four_phonon_percent_of_heat_carrying_phonons_scattering": 17, "tunnelling_percent_of_conductivity": 27}, "ground_state": {"method": "r²SCAN", "program": "dft", "energy_above_hull_meV_per_atom": 0, "magnetic_order": "none"}, "notes_on_the_results": {"notes": ["The direction of the lowest principal value lies 32° from c.", "The conductivity would be 18% higher without four-phonon scattering, and unchanged in the relaxation-time approximation.", "Our own correction for the longest sound waves, which phono3py's mesh samples poorly, gives 13% of the conductivity.", "The grains' walls are taken to scatter every phonon. The conductivity in grains includes 0.18 W/(m K) of tunnelling, which was calculated again with the walls' scattering added to the modes' widths. The values by axis within one grain include tunnelling.", "Tunnelling isn't calculated again for the mean values without four-phonon scattering and with one isotope of each element, but is held at 0.18 W/(m K).", "By the fitted force constants, the lowest optical mode at Γ is 45 cm⁻¹, with 69% of its kinetic energy on Lu and 27% on S (11% on S4); and the lowest mode of the waves that double the cell, at q = (0, 0, 1/2), is 23 cm⁻¹, with 62% of its kinetic energy on Lu and 30% on S. Under 40 cm⁻¹ the fit can be off by tens of cm⁻¹, and can hide a weak instability. A mode can be low because its atoms are heavy, so these shares needn't show which atom is held most loosely.", "At 300 K its phonons are strongly damped. Heat then also shifts their frequencies, which is left out, and can change the value by a third or more.", "A separate calculation of its harmonic spectrum, by frozen waves, found no imaginary mode at its own wavevectors."]}, "run_times": {"this_property": ["Drawing of randomly displaced supercells: 4 s on 4 vCPUs (AMD EPYC).", "r²SCAN single point, 146 runs: from 6 s (60 atoms, 6 k-points) to 65 s (100 atoms, 2×2×2 k-mesh) on 16 vCPUs, summing to 57 min.", "r²SCAN DFPT permittivity and Born charges with their ground state (20 atoms, 36 k-points, further k-points of its own for the field's response): 39 s on 16 vCPUs (Intel Xeon).", "phono3py and FourPhonon, phonon Boltzmann transport with three-phonon scattering and randomly sampled four-phonon processes, after a fit of force constants to given forces (20 atoms, 315 three-phonon q-points): 14 min on 16 vCPUs (AMD EPYC).", "Together these used 19 vCPU-hours."]}}